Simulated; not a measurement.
{"formula": "Mg5Bi", "space_group": "Cmmm", "property": "electric field gradients and quadrupole couplings", "method": {"name": "r²SCAN", "program": "dft", "known_error": "In our tests on 74 crystals, 83 quadrupole couplings of various elements lay typically 10% from the measured ones, and within 25% four times in five, though small ones can be far off."}, "notes": ["The gradients are for atoms at rest. Vzz is the tensor's principal value of largest size. A coupling is the size of eQVzz/h, for the isotope's tabulated quadrupole moment Q (Stone, IAEA, INDC(NDS)-0833, 2021, and for Bi arXiv:2503.19488). A site's number counts its element's sites in the structure's order. The gradients are calculated with harder PAW data than usual, which can change the gradients at elements other than Bi by about a tenth.", "Spin–orbit coupling is left out, which can move the gradients at and beside Bi. In our tests it moved some heavy elements' by next to nothing, and Bi's in Bi₂Se₃ by over half."], "caution": "Some of these results are doubtful; see the notes after them.", "values": {"sites": {"Mg1": {"Vzz_1e21_V_per_m2": -0.66, "asymmetry": 0.08, "isotope": "25Mg", "quadrupole_coupling_size_MHz": 3.19, "highest_NQR_line_MHz": 0.956}, "Mg2": {"Vzz_1e21_V_per_m2": -0.34, "asymmetry": 0.41, "isotope": "25Mg", "quadrupole_coupling_size_MHz": 1.65, "highest_NQR_line_MHz": 0.479}, "Mg3": {"Vzz_1e21_V_per_m2": -0.31, "asymmetry": 0.33, "isotope": "25Mg", "quadrupole_coupling_size_MHz": 1.47, "highest_NQR_line_MHz": 0.432}, "Bi": {"Vzz_1e21_V_per_m2": 15.5, "asymmetry": 0.19, "Vzz_axis": "along b", "isotope": "209Bi", "quadrupole_coupling_size_MHz": 158, "highest_NQR_line_MHz": 26.3}}}, "structure": {"cell": {"a": 4.459, "b": 14.111, "c": 4.505}, "sites": [["Mg", "2a", 0, 0, 0], ["Mg", "4i", 0, 0.3278, 0], ["Mg", "4j", 0, 0.1698, 0.5], ["Bi", "2c", 0.5, 0, 0.5]], "relaxed_in": "r²SCAN", "starting_structure": "a calculated one from the Alexandria database"}, "ground_state": {"method": "r²SCAN", "program": "dft", "energy_above_hull_meV_per_atom": 74, "magnetic_order": "none"}, "notes_on_the_results": {"notes": ["By Löwdin's projections, Bi's p orbital along the axis of Vzz holds 1.53 electrons, and the two across it 1.56 each on average. These counts move charge from anions to cations, so they compare only between sites with like neighbours, and to about 0.03 electron. In our tests an imbalance of under 0.2 electron followed the gradient poorly.", "At Mg1, Mg2 and Mg3, a coarser mesh of k-points may change the gradient by up to a quarter, or by 0.04 × 10²¹ V/m² where it is small.", "The remaining notes are on the crystal's structure and ground state.", "Learned potentials relaxed some other structures of this formula and put them higher, and DFT didn't calculate them, so one may still be lower."]}, "run_times": {"this_property": ["r²SCAN single point with electric field gradients (6 atoms, 2,808 k-points, 800 eV cutoff): 29 s on 16 vCPUs (AMD EPYC).", "r²SCAN single point with electric field gradients (6 atoms, 1,344 k-points, 800 eV cutoff): 46 s on 4 vCPUs (AMD EPYC).", "r²SCAN single point (6 atoms, 648 k-points): 14 s on 4 vCPUs (AMD EPYC).", "Together these used 12 vCPU-minutes."]}}